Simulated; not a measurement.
{"material": "amorphous C₅₃H₄₇ at 1.947 g/cm³", "family": "covalent amorphous films", "design": {"base": "C", "second": "H", "second_percent": 47, "third": null, "third_percent": 0, "fourth": null, "fourth_percent": 0, "packing": 84}, "nominal_atomic_percent": {"C": 53.0, "H": 47.0}, "method": "One cell of this glass, which learned potentials quenched from the melt and DFT then relaxed. One cell's values scatter about the glass's. Springs hindered gas molecules from forming while it was hot, and where there is Si they also hinder any O from bonding to C or H. The density is an input. So fast a quench leaves far more dangling bonds than a real film has, and the composition may really crystallise or unmix. VASP then calculated the cells in r²SCAN+rVV10 at one k-point, without spin. A cell counts as relaxed if no force is over 0.15 eV/Å. A learned potential proposes how the ions follow a strain or a field, and directions in which it slides are pinned. That can leave one cell's modulus a fifth too high. The moduli are Voigt's averages, an upper bound. Neighbours are counted within 0.4 Å of the sum of their covalent radii but not across four-membered rings, and their means are over the atoms other than hydrogen. The mean bond length averages each kind of bond's median, and leaves out bonds to hydrogen. The formation energy is from the elements' crystals and molecules, whose runs had their own cutoff and k-meshes, with no correction. The electrons' responses are plain r²SCAN's. The spectrum is of independent electrons on a finer mesh, with the empty bands raised by HSE06's shift. The index is at 633 nm, from ε∞ in a finite field, with that spectrum's dispersion. A defect's absorption can pull a cell's index below √ε∞.", "check_against_measurements": {"summary": "Against measurements on deposited films, at their measured densities, this method's mean error, and its root-mean-square error in a change, were: Young's modulus 15% high and 31% (9 cases, and 4 with no value); index 31% high and 76% (10 cases, and 7 with no value); dielectric constant κ 4% low and 23% (13 cases, and 1 with no value). Over amorphous materials of all sorts, they were 1% high and 2% for 50 bond lengths, and 1% high and 13% for 53 coordination numbers. The index did no better than predicting no change. No formation energy or thermal conductivity was compared.", "properties": {"Young's modulus": {"bar": "missed, with an error in a change of 31%, against a bar of 22% and 143% for predicting no change", "least_change_taken_as_resolved": "37%"}, "dielectric constant κ": {"bar": "missed, with an error in a change of 23%, against a bar of 15% and 40% for predicting no change", "least_change_taken_as_resolved": "27%"}, "mean bond length": {"bar": "missed, with an error in a change of 2.7% among films, against a bar of 2% and 22% for predicting no change", "least_change_taken_as_resolved": "4%"}, "mean coordination number": {"bar": "missed, with an error in a change of 13% (15% among films), against a bar of 10% and 69% for predicting no change", "least_change_taken_as_resolved": "17%"}}, "failed": {"refractive index": "an error in a change of 76%, against a bar of 3.5% and 18% for predicting no change"}}, "atoms_in_the_cell": {"C": 79, "H": 70}, "density_g_per_cm3": 1.947, "youngs_modulus_gpa": 143.283, "mean_coordination": 3.443, "mean_bond_length_angstrom": 1.476, "formation_energy_ev_per_atom": 0.161, "pressure_gpa": 16.1, "bulk_modulus_gpa": 130.833, "shear_modulus_gpa": 54.378, "hse06_gap_between_levels_at_gamma_ev": 0.446, "failures": ["It gave no response to a field. Its gap in r²SCAN is under 0.25 eV, which is too narrow for a finite field."], "structure_from_the_learned_potential": {"cubic_cell_side_angstrom": 9.544, "positions_angstrom": {"C": [[1.504, 0.874, 1.552], [0.113, 6.378, 4.524], [0.373, 1.632, 5.84], [2.365, 8.731, 7.68], [6.198, 7.672, 6.053], [8.744, 8.843, 0.401], [7.79, 5.489, 0.567], [2.121, 3.585, 6.603], [7.014, 6.08, 9.105], [2.224, 9.533, 3.729], [5.895, 5.65, 8.513], [5.094, 1.418, 3.303], [5.89, 3.259, 8.277], [7.359, 0.822, 8.129], [7.678, 0.374, 9.539], [5.294, 4.362, 8.693], [0.047, 5.993, 8.702], [1.805, 9.347, 2.458], [8.101, 3.999, 2.418], [4.575, 1.337, 1.027], [4.147, 7.499, 0.842], [4.371, 0.736, 5.61], [6.494, 8.317, 7.33], [3.099, 8.575, 4.315], [8.665, 8.569, 4.658], [8.264, 1.612, 2.107], [1.074, 5.805, 2.517], [3.024, 6.539, 0.578], [6.503, 0.248, 7.269], [3.55, 2.841, 4.667], [0.479, 7.046, 6.627], [1.214, 2.784, 5.686], [9.104, 7.592, 2.487], [5.214, 2.187, 2.056], [2.094, 0.641, 7.335], [1.818, 1.442, 8.638], [4.015, 8.776, 0.043], [5.844, 0.941, 6.116], [1.183, 8.235, 8.495], [1.949, 4.702, 4.541], [0.79, 0.645, 6.619], [8.599, 0.262, 4.12], [8.109, 1.683, 0.648], [2.813, 2.546, 5.84], [3.292, 1.351, 6.588], [7.385, 4.44, 1.321], [3.082, 5.492, 9.036], [9.231, 4.777, 7.93], [8.515, 0.368, 2.71], [5.611, 4.904, 4.078], [1.929, 2.177, 1.894], [0.574, 9.023, 9.392], [9.365, 6.151, 5.916], [8.607, 1.433, 5.072], [1.284, 0.635, 0.222], [9.266, 5.797, 0.58], [5.732, 7.435, 3.752], [2.381, 4.917, 5.992], [6.429, 9.298, 0.689], [4.207, 5.184, 3.672], [7.885, 2.54, 4.362], [1.648, 3.221, 1.133], [1.183, 5.792, 3.895], [8.134, 2.713, 2.915], [5.051, 0.225, 0.467], [4.0, 4.341, 9.386], [8.735, 8.783, 1.901], [0.552, 7.044, 8.032], [3.188, 4.085, 3.869], [5.308, 7.951, 5.093], [4.358, 1.727, 4.401], [9.068, 7.486, 3.888], [3.78, 8.51, 8.133], [8.592, 5.11, 6.611], [4.176, 8.878, 5.09], [0.178, 6.52, 1.795], [6.43, 6.105, 3.651], [0.913, 3.617, 4.539], [5.642, 4.605, 5.549]], "H": [[6.448, 3.978, 1.074], [0.9, 3.177, 0.363], [8.574, 4.14, 8.518], [3.083, 9.205, 0.398], [0.121, 9.379, 6.844], [1.902, 8.364, 2.022], [4.947, 3.813, 5.804], [6.831, 3.348, 7.765], [9.022, 2.011, 0.146], [5.901, 7.981, 8.166], [3.438, 5.143, 6.056], [6.828, 2.266, 4.374], [6.471, 8.233, 0.502], [0.89, 3.072, 3.603], [2.099, 0.952, 4.188], [7.899, 3.496, 4.846], [6.39, 0.618, 5.232], [6.603, 4.282, 5.893], [8.485, 4.197, 6.055], [6.662, 6.015, 2.597], [0.577, 4.197, 7.733], [2.887, 6.003, 1.503], [7.382, 2.439, 0.38], [2.241, 4.103, 1.159], [2.18, 3.465, 7.665], [2.627, 2.212, 2.706], [4.735, 3.155, 2.127], [3.902, 1.74, 7.406], [5.58, 0.455, 3.3], [0.999, 7.795, 6.064], [5.468, 2.283, 8.452], [1.868, 5.707, 6.496], [3.041, 7.585, 3.887], [7.386, 6.107, 4.156], [5.991, 2.011, 6.219], [6.949, 6.957, 5.762], [4.051, 7.817, 1.873], [7.695, 1.822, 7.918], [5.361, 5.48, 6.119], [3.335, 5.897, 8.064], [7.423, 6.985, 8.719], [2.366, 8.208, 6.734], [4.066, 7.505, 7.852], [3.54, 3.375, 9.221], [8.577, 4.762, 3.018], [4.21, 4.389, 0.914], [5.392, 6.308, 7.825], [6.435, 8.18, 3.363], [0.124, 4.799, 0.768], [4.908, 7.454, 3.069], [4.189, 5.505, 2.632], [3.532, 1.516, 0.905], [2.935, 3.783, 2.869], [2.117, 7.118, 0.464], [6.26, 2.339, 1.856], [2.718, 1.966, 8.936], [8.39, 7.89, 0.052], [8.576, 8.457, 5.718], [3.88, 6.042, 4.255], [5.978, 4.033, 3.543], [9.489, 4.058, 4.639], [2.073, 5.113, 8.921], [7.521, 8.038, 7.564], [1.509, 4.964, 2.051], [6.614, 9.381, 1.754], [1.083, 2.199, 8.367], [7.984, 1.109, 5.892], [4.387, 9.163, 7.533], [7.591, 5.481, 6.814], [5.114, 7.014, 0.75]]}}, "structure_relaxed_by_dft": {"cubic_cell_side_angstrom": 9.544, "positions_angstrom": {"C": [[1.502, 0.876, 1.553], [0.122, 6.389, 4.519], [0.395, 1.635, 5.84], [2.358, 8.714, 7.691], [6.197, 7.683, 6.078], [8.735, 8.87, 0.39], [7.741, 5.496, 0.57], [2.155, 3.614, 6.617], [6.971, 6.097, 9.097], [2.197, 9.51, 3.722], [5.894, 5.657, 8.445], [5.057, 1.397, 3.287], [5.837, 3.266, 8.163], [7.359, 0.862, 8.117], [7.672, 0.402, 9.529], [5.297, 4.363, 8.655], [0.015, 6.004, 8.709], [1.758, 9.329, 2.452], [8.074, 4.024, 2.442], [4.561, 1.322, 1.007], [4.135, 7.488, 0.876], [4.366, 0.728, 5.61], [6.501, 8.344, 7.349], [3.107, 8.569, 4.288], [8.659, 8.57, 4.651], [8.265, 1.634, 2.098], [1.042, 5.794, 2.509], [3.016, 6.515, 0.609], [6.507, 0.277, 7.26], [3.551, 2.839, 4.671], [0.454, 7.043, 6.627], [1.24, 2.792, 5.71], [9.115, 7.607, 2.472], [5.197, 2.174, 2.044], [2.097, 0.635, 7.347], [1.799, 1.479, 8.624], [4.009, 8.747, 0.042], [5.851, 0.939, 6.084], [1.164, 8.244, 8.506], [1.96, 4.709, 4.539], [0.811, 0.63, 6.604], [8.585, 0.269, 4.116], [8.11, 1.718, 0.633], [2.849, 2.561, 5.881], [3.314, 1.348, 6.614], [7.353, 4.451, 1.326], [3.1, 5.454, 9.081], [9.201, 4.768, 7.937], [8.507, 0.384, 2.703], [5.62, 4.9, 4.048], [1.962, 2.157, 1.924], [0.565, 9.051, 9.39], [9.355, 6.15, 5.907], [8.617, 1.439, 5.07], [1.259, 0.68, 0.218], [9.229, 5.793, 0.577], [5.741, 7.43, 3.768], [2.398, 4.943, 5.994], [6.43, 9.306, 0.68], [4.213, 5.192, 3.661], [7.903, 2.55, 4.36], [1.731, 3.221, 1.164], [1.192, 5.805, 3.884], [8.146, 2.736, 2.915], [5.042, 0.207, 0.458], [4.077, 4.353, 9.465], [8.724, 8.798, 1.894], [0.521, 7.05, 8.041], [3.194, 4.094, 3.874], [5.305, 7.936, 5.113], [4.335, 1.708, 4.393], [9.077, 7.493, 3.875], [3.773, 8.463, 8.128], [8.597, 5.082, 6.607], [4.166, 8.864, 5.091], [0.154, 6.517, 1.784], [6.455, 6.111, 3.681], [0.936, 3.611, 4.544], [5.658, 4.584, 5.512]], "H": [[6.397, 3.992, 1.11], [1.004, 3.221, 0.372], [8.511, 4.144, 8.504], [3.077, 9.174, 0.392], [0.16, 9.337, 6.757], [1.856, 8.346, 2.012], [4.986, 3.776, 5.777], [6.732, 3.341, 7.566], [9.043, 2.016, 0.138], [5.913, 8.004, 8.193], [3.458, 5.19, 6.034], [6.841, 2.27, 4.356], [6.486, 8.234, 0.507], [0.921, 3.055, 3.607], [2.076, 0.93, 4.188], [7.889, 3.51, 4.846], [6.395, 0.607, 5.199], [6.633, 4.275, 5.831], [8.517, 4.157, 6.06], [6.765, 6.044, 2.643], [0.559, 4.176, 7.817], [2.87, 5.979, 1.539], [7.394, 2.485, 0.349], [2.342, 4.09, 1.24], [2.202, 3.517, 7.685], [2.658, 2.164, 2.739], [4.72, 3.144, 2.126], [3.925, 1.706, 7.447], [5.547, 0.429, 3.274], [0.989, 7.786, 6.067], [5.439, 2.287, 8.377], [1.878, 5.722, 6.51], [3.062, 7.583, 3.836], [7.369, 6.103, 4.263], [6.001, 2.014, 6.16], [6.961, 6.976, 5.791], [4.003, 7.834, 1.898], [7.673, 1.88, 7.939], [5.375, 5.455, 6.087], [3.33, 5.851, 8.097], [7.393, 7.006, 8.735], [2.336, 8.196, 6.739], [4.052, 7.455, 7.843], [3.64, 3.361, 9.418], [8.48, 4.793, 3.087], [4.363, 4.517, 0.967], [5.431, 6.295, 7.708], [6.43, 8.19, 3.372], [0.07, 4.784, 0.756], [4.916, 7.422, 3.081], [4.182, 5.513, 2.621], [3.509, 1.482, 0.91], [2.932, 3.774, 2.881], [2.1, 7.081, 0.485], [6.255, 2.318, 1.86], [2.693, 2.015, 8.942], [8.388, 7.912, 0.033], [8.577, 8.452, 5.713], [3.892, 6.048, 4.256], [5.988, 4.041, 3.489], [9.502, 4.037, 4.647], [2.101, 5.033, 8.978], [7.536, 8.072, 7.563], [1.451, 4.932, 2.044], [6.607, 9.398, 1.748], [1.064, 2.222, 8.318], [7.995, 1.137, 5.906], [4.381, 9.116, 7.523], [7.586, 5.449, 6.779], [5.112, 7.005, 0.818]]}}, "run_times": ["melt and quenches on learned NEPs in LAMMPS, and an anneal on PET-MAD-S 1.6, 6 runs (149 atoms): 6,133 to 12,283 s each on 4 vCPUs (AMD EPYC, Intel Xeon).", "r²SCAN+rVV10 relaxation in VASP, 5 runs (149 atoms): 348 to 830 s each on 16 vCPUs (AMD EPYC, Intel Xeon).", "a step, with no result, 4 runs: 49 to 3,707 s each on 16 vCPUs (AMD EPYC, Intel Xeon).", "r²SCAN+rVV10 elastic constants in VASP, 5 runs (149 atoms): 849 to 3,206 s each on 16 vCPUs (AMD EPYC, Intel Xeon).", "HSE06 levels in VASP, 4 runs (149 atoms): 96 to 643 s each on 16 vCPUs (AMD EPYC).", "r²SCAN optical spectrum in VASP, 4 runs (149 atoms): 240 to 1,058 s each on 16 vCPUs (AMD EPYC, Intel Xeon)."]}